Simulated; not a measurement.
{"formula": "CaPtGe2", "space_group": "Cmcm", "property": "surface energy and work function", "of": {"face": "(0 0 1)", "terminations": ["CaGe2, with Ge at 1.31 Å beneath it as cut", "Ge, with CaPt2 at 0.90 Å beneath it as cut"]}, "method": {"name": "r²SCAN on a slab", "program": "dft", "known_error": "In our r²SCAN tests, work functions were 0.2 eV too low on average and up to 0.7 (37 faces of 16 crystals), and five elements' mean surface energies within 21% of measurement; compounds' are untested."}, "notes": ["The surface stress is rough: in our test on one face of a metal, it went from 0.8 to 1.9 N/m with the mesh and the thickness.", "The cut breaks 19.7 Ca–Ge (3.05 to 3.38 Å), 8.4 Ca–Pt (3.25 to 3.26 Å), 5.6 Pt–Ge (2.48 to 2.53 Å), 2.8 Ca–Ca (3.90 Å) and 2.8 Ge–Ge (2.63 Å) bonds per nm², for the two new faces together.", "The slab's two sides differ, so its energy and stress are their means, and any pair of numbers is in the order of the terminations.", "The slab is bare and stoichiometric. A learned potential (PET-OMat) chose its cut and starting positions, from which r²SCAN relaxed it, with its middle held. A reconstruction may have been missed, and no other thickness was tried.", "The values leave out spin–orbit coupling."], "structure": {"cell": {"a": 4.446, "b": 15.975, "c": 8.866}, "sites": [["Ca", "4a", 0, 0, 0], ["Ca", "4c", 0, 0.2012, 0.25], ["Pt", "8f", 0, 0.3511, 0.4993], ["Ge", "4c", 0, 0.4211, 0.25], ["Ge", "4c", 0, 0.5738, 0.25], ["Ge", "8f", 0, 0.1967, 0.6017]], "relaxed_in": "r²SCAN", "starting_structure": "a calculated one from the Open Quantum Materials Database", "slab": {"atoms": 32, "thickness_A": 17.7, "surface_cell": {"a": 4.45, "b": 8.29, "gamma": 74.4}}}, "values": {"mean_surface_energy_J_per_m2": 1.18, "work_function_eV": [3.77, 4.19], "mean_tensile_surface_stress_averaged_over_directions_N_per_m": 0.9, "outer_atoms_move_out_from_slab_middle_A": [{"Ca": 0.01, "Ge": {"least": -0.26, "greatest": 0.19}}, {"Ge": -0.06}]}, "ground_state": {"method": "r²SCAN", "program": "dft", "energy_above_hull_meV_per_atom": 0, "magnetic_order": "none"}, "notes_on_the_results": {"notes": ["Another cut of this face gives 1.18 J/m²."]}, "run_times": {"this_property": ["The learned potential PET-OMat, first guess at the structure, which DFT may not use (16 atoms): 9 s on 4 vCPUs (AMD EPYC).", "The learned potential PET-OMat, screening and relaxations of candidate slabs, 4 runs (at most 112 atoms): from 43 s (1 face) to 3.8 min (15 faces) on 16 vCPUs, summing to 6.5 min.", "r²SCAN relaxation in a fixed cell, 5 runs (cell with vacuum): from 65 s (32 atoms, 45 k-points, 5 steps) to 3.7 min (64 atoms, 25 k-points, 6 steps) on 16 vCPUs, summing to 11 min.", "r²SCAN single point, 10 runs: from 43 s (16 atoms, 728 k-points) to 3.7 min (64 atoms, 49 k-points, cell with vacuum) on 16 vCPUs, summing to 17 min.", "Together these used 9.0 vCPU-hours.", "These runs were for 5 cuts of its faces together."]}}